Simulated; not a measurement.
{"formula": "Mo2Al", "space_group": "P-3m1", "property": "optical response and colour of a metal", "method": {"name": "r²SCAN", "program": "dft", "known_error": "In our tests on 21 metals, its reflectance near 633 nm missed the measured one by 4 percentage points in the median, but by 19 to 28 in copper, TiN and AuAl₂, and in an earlier test by 38 in VN."}, "notes": ["The spectrum is that of independent particles, without local fields or spin–orbit coupling. The free electrons' damping isn't calculated, but taken as 0.1 eV. The transitions between bands are smeared by 0.1 eV, and their lifetimes, which would smooth peaks and dips, are left out.", "A reflectance is a flat surface's at normal incidence, and the colour is that of its mirror reflection in daylight. They and ε are means over polarisations. The film is free-standing and has that mean ε, and the sunlight is AM1.5G. The sphere is far smaller than the wavelength, and a value for a range is a mean over photon energy.", "The lowest plasmon is taken as the first energy at which ε₁ rises through zero with an ε₂ under 2, or under 5 if that zero is sharp. The strongest peak of energy loss can lie far higher. Over 8 eV ε₁ often grazes zero, so the plasmon can be many eV wide, and another zero could have counted. Its energy hasn't been tested against measurement."], "structure": {"cell": {"a": 4.422, "c": 2.714}, "sites": [["Mo", "2d", "1/3", "2/3", 0.3773], ["Al", "1a", 0, 0, 0]], "relaxed_in": "r²SCAN", "starting_structure": "a calculated one from the Alexandria database"}, "values": {"unscreened_plasma_energy_of_free_electrons_eV": 5.99, "least_unscreened_plasma_energy_over_polarisations_eV": 5.33, "polarisation_of_plasmon_and_onset": "across c", "lowest_plasmon_eV": 21.46, "interband_onset_eV": null, "reflectance_percent": {"450 nm": 60, "550 nm": 55, "633 nm": 51, "650 nm": 51}, "permittivity_at_633_nm": {"ε1": 14, "ε2": 23}, "interband_ε2": {"0.5 eV": 30, "0.75 eV": 18, "1 eV": 18, "1.25 eV": 22, "1.5 eV": 19, "2 eV": 23, "3 eV": 23, "5 eV": 13}, "colour_CIELAB": {"L*": 79, "a*": -3, "b*": -5, "C*": 6}, "sunlight_absorbed_by_an_opaque_piece_percent": 42, "daylight_through_a_10_nm_film_percent": 15, "width_of_hyperbolic_range_eV": 0.0, "absorption_of_a_small_sphere_in_water_um2_per_um3": {"400 to 700 nm": 8.2, "700 to 1350 nm": 5.7}, "mean_interband_ε2_from_800_to_2500_nm": 21}, "ground_state": {"method": "r²SCAN", "program": "dft", "energy_above_hull_meV_per_atom": 91, "magnetic_order": "none"}, "notes_on_the_results": {"notes": ["The free electrons' plasma energy is 5.99 eV (6.3 across c and 5.3 along c). The plasmon is given for light polarised across c, where the crystal conducts best. That polarisation's ε₁ first rises through zero at 1.23 eV, but with an ε₂ of 19 that is too damped to count as a plasmon. The lowest zero that is sharp, or has little loss, is the plasmon at 21.46 eV.", "Up to 8 eV, the mean ε₂ of the transitions between bands has local peaks of 23 at 1.3 eV and 38 at 2.5 eV. For light polarised across c, the ε₂ of the transitions between bands is already over 1 at 0.3 eV, the lowest energy that is looked at, so no onset is given. A clear window, in which it stays under 1 just above the plasmon, is looked for only where the plasmon lies under 5 eV.", "Between 0.5 and 5 eV, a small sphere of it in water absorbs with its most prominent peak at 1.51 eV, where its cross-section for each volume is 7.0 μm² per μm³ and ε is 5.1 + 16i for the polarisation that absorbs most. By 5 eV that cross-section has risen further, to 39. The sphere's plasmon needs ε₁ near −3.5 and a small ε₂.", "From 0.98 eV to 1.23 eV, ε₁ is negative for one polarisation and positive for another, and that is the widest of several such stretches. But to count as hyperbolic it has to be larger in size than ε₂ in both, and no such range is 0.05 eV wide. Within that stretch it comes nearest at 1.11 eV, where ε is −6.2 + 19i across c and 8.3 + 26i along c."]}, "run_times": {"this_property": ["r²SCAN single point with independent-particle optics (3 atoms, 1,600 k-points, 42 bands, k·p interpolation between the k-points): 59 s on 4 vCPUs (Intel Xeon)."]}}